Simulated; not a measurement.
{"formula": "SrAu4Ga4", "space_group": "P4_2/nmc", "property": "optical response and colour of a metal", "method": {"name": "r²SCAN", "program": "dft", "known_error": "In our tests on 21 metals, its reflectance near 633 nm missed the measured one by 4 percentage points in the median, but by 19 to 28 in copper, TiN and AuAl₂, and in an earlier test by 38 in VN."}, "notes": ["The spectrum is that of independent particles, without local fields or spin–orbit coupling. The free electrons' damping isn't calculated, but taken as 0.1 eV. The transitions between bands are smeared by 0.1 eV, and their lifetimes, which would smooth peaks and dips, are left out.", "A reflectance is a flat surface's at normal incidence, and the colour is that of its mirror reflection in daylight. They and ε are means over polarisations. The film is free-standing and has that mean ε, and the sunlight is AM1.5G. The sphere is far smaller than the wavelength, and a value for a range is a mean over photon energy.", "r²SCAN puts the filled d bands of Au too high, so any transitions from them begin too low, in a true metal by some tenths of an eV.", "The lowest plasmon is taken as the first energy at which ε₁ rises through zero with an ε₂ under 2, or under 5 if that zero is sharp. The strongest peak of energy loss can lie far higher. Over 8 eV ε₁ often grazes zero, so the plasmon can be many eV wide, and another zero could have counted. Its energy hasn't been tested against measurement."], "values": {"unscreened_plasma_energy_of_free_electrons_eV": 4.99, "least_unscreened_plasma_energy_over_polarisations_eV": 4.12, "polarisation_of_plasmon_and_onset": "across c", "lowest_plasmon_eV": 12.13, "interband_onset_eV": null, "reflectance_percent": {"450 nm": 64, "550 nm": 67, "633 nm": 68, "650 nm": 68}, "permittivity_at_633_nm": {"ε1": -13, "ε2": 21}, "interband_ε2": {"0.5 eV": 100, "0.75 eV": 74, "1 eV": 47, "1.25 eV": 33, "1.5 eV": 25, "2 eV": 20, "3 eV": 10, "5 eV": 4.3}, "plasmonic_quality_−ε1/ε2_at_633_nm": 0.6, "colour_CIELAB": {"L*": 86, "a*": 0, "b*": 2, "C*": 2}, "sunlight_absorbed_by_an_opaque_piece_percent": 28, "daylight_through_a_10_nm_film_percent": 22, "width_of_hyperbolic_range_eV": 0.0, "absorption_of_a_small_sphere_in_water_um2_per_um3": {"400 to 700 nm": 16, "700 to 1350 nm": 3.6}, "mean_interband_ε2_from_800_to_2500_nm": 51}, "structure": {"origin_choice": 2, "cell": {"a": 6.438, "c": 8.779}, "sites": [["Sr", "2a", 0.75, 0.25, 0.75], ["Au", "8g", 0.25, 0.0346, 0.5699], ["Ga", "8g", 0.25, 0.0203, 0.8656]], "relaxed_in": "r²SCAN", "starting_structure": "a calculated one from the Alexandria database"}, "ground_state": {"method": "r²SCAN", "program": "dft", "energy_above_hull_meV_per_atom": 30, "magnetic_order": "none"}, "notes_on_the_results": {"notes": ["The free electrons' plasma energy is 4.99 eV (5.4 across c and 4.1 along c). The plasmon is given for light polarised across c, where the crystal conducts best. With the transitions between bands, the lowest plasmon lies at 12.13 eV, where that polarisation's ε₁ rises through zero and ε₂, with the free electrons' part, is 1.2.", "For light polarised across c, the ε₂ of the transitions between bands is already over 1 at 0.3 eV, the lowest energy that is looked at, so no onset is given. A clear window, in which it stays under 1 just above the plasmon, is looked for only where the plasmon lies under 5 eV.", "At 633 nm, depending on the polarisation, it reflects 70% across c and 64% along c, a contrast of 5 points by the unrounded values.", "The absorption of a small sphere of it in water has no strong, clear peak between 0.5 and 5 eV, but rises to 112 μm² per μm³ by 5 eV. The sphere's plasmon needs ε₁ near −3.5 and a small ε₂."]}, "run_times": {"this_property": ["r²SCAN single point with independent-particle optics (18 atoms, 245 k-points, 255 bands, k·p interpolation between the k-points): 55 s on 16 vCPUs (AMD EPYC)."]}}